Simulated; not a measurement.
{"formula": "Nb2O5", "space_group": "C2/m", "property": "point defect", "of": {"defect": "interstitial O"}, "method": {"name": "HSE06 supercell at one k-point, with the atoms relaxed from where r²SCAN left them after a search in PBEsol, and corrected for its size, with r²SCAN's changes of energy in a larger supercell of 140 atoms", "program": "VASP 6.6.1, with our DFT code for the band gap and the permittivities, and pydefect 0.10.1 for the correction", "known_error": "This sort of defect wasn't checked systematically, but donors' levels deeper than 0.1 eV were 0.3 eV from measured ones on average, and anion vacancies' 0.5 eV; those tests had no larger supercell and no relaxation in the hybrid."}, "notes": ["Charges from +4 to −2 were calculated, in a supercell of 63 atoms whose images lie 9.5 Å apart. There, at one mean-value k-point, away from Γ, VASP relaxed 28 defect structures with PBEsol, and then, with r²SCAN, the best at each charge that the defect held. A relaxation stops, often at its first step in the second functional, once it is predicted to gain under 4 meV more in the first or 8 meV in the second, and that gain is counted. One that runs out of steps may have up to 50 meV left. The size correction (after Kumagai and Oba) uses a static permittivity of 12 to 27 by axis.", "Each charge's spin was chosen in PBEsol, at a k-point that splits degenerate levels, so a higher one may be the true one. Only its likeliest places were calculated, so a lower one may have been missed. Only the nearest neighbours are listed, so longer bonds may be left out.", "In such a compound of Nb, HSE06's gap may be too wide as well as too narrow, and the levels' depths err with it.", "The remaining notes are on the crystal's structure and ground state.", "The gap in r²SCAN is typically 20 to 30% too narrow, by our tests."], "caution": "Some of these results are doubtful; see the notes after them.", "structure": {"cell": {"a": 12.895, "b": 3.824, "c": 3.983, "beta": 90.7}, "sites": [["Nb", "4i", 0.1463, 0, 0.0664], ["O", "2a", 0, 0, 0], ["O", "4i", 0.1487, 0, 0.512], ["O", "4i", 0.3152, 0, 0.996]], "relaxed_in": "r²SCAN", "starting_structure": "a calculated one from the Materials Project"}, "values": {"host_band_gap_eV": 3.81, "stable_charges": [3, 2, 0, -2], "transition_levels": [{"charges": "+3/+2", "above_valence_band_eV": 0.91, "below_conduction_band_eV": 2.9}, {"charges": "+2/0", "above_valence_band_eV": 1.12, "below_conduction_band_eV": 2.7}, {"charges": "0/-2", "above_valence_band_eV": 2.12, "below_conduction_band_eV": 1.7}]}, "ground_state": {"method": "r²SCAN", "program": "our DFT code", "energy_above_hull_meV_per_atom": 8, "magnetic_order": "none"}, "notes_on_the_results": {"notes": ["VASP then relaxed the perfect cell and seven of the defect's structures in HSE06, on the same lattice. The perfect cell's atoms moved by up to 0.03 Å, which gained 0.10 eV, and the defect's structures were given the same moves beforehand. The valence-band top is the perfect cell's highest level, moved by r²SCAN's step from its k-point to the true top. The gap of 3.81 eV is HSE06's by our DFT code on r²SCAN's structure, plus the 0.09 eV by which relaxing widened it at the cell's k-point.", "With r²SCAN, VASP also relaxed the states that are stable or nearly so in a larger supercell, of 140 atoms whose images lie 12.9 Å apart, and corrected them likewise. That changed their energies by −0.20 eV at +3, −0.08 eV at +2, +0.17 eV at +1, −0.01 eV at 0, +0.12 eV at −1 and +0.28 eV at −2. HSE06 wasn't run in that cell, and its energies at those charges are given the same changes. A still larger cell might move a level by up to as much again, either way.", "As the Fermi level rises through the gap, the defect's charge goes from +3 to +2, then 0, then −2. (+3/+2) lies 0.91 eV above the valence-band top and 2.90 eV below the conduction-band bottom. (+2/0) lies 1.12 eV above the valence-band top and 2.70 eV below the conduction-band bottom. It takes more than one electron at once (negative U), and there the charge +1 lies 0.29 eV higher. (0/−2) lies 2.12 eV above the valence-band top and 1.70 eV below the conduction-band bottom. It takes more than one electron at once (negative U), and there the charge −1 lies 0.32 eV higher.", "Counting from the valence-band top, the study from r²SCAN's energies, in HSE06's gap of 3.72 eV on r²SCAN's structure, has (+3/+2) at 0.82 eV; (+2/0) at 1.10 eV; (0/−2) at 1.84 eV.", "At a charge of −2, it has 2 Nb at 1.97 Å and 1 O at 2.37 Å, and one O atom has moved 1.2 Å away from it. At a charge of 0, it has 1 O at 1.47 Å, and one O atom has moved 0.7 Å away from it. At a charge of +2, it has 2 O at 1.43 Å, and 2 O atoms have moved 0.8 Å towards it. At a charge of +3, with one unpaired electron and 51% of the atoms' spin on one O, it has 2 O at 1.34 Å.", "The defect's own relaxation in HSE06 gained 0.26 eV at +4, 0.21 eV at +3, 0.08 eV at +2, 0.09 eV at +1, 0.07 eV at 0, 0.05 eV at −1 and 0.02 eV at −2.", "The following capture's numbers are only for information, and aren't settled, since one of its two states isn't counted as stable. At a charge of −1 the defect can capture an electron from the conduction-band bottom, which frees 2.02 eV. The atoms then move, by 3.1 amu^½ Å in mass-weighted distance, and give 2.02 eV to phonons, so the emission peaks at 0.00 eV. Of that relaxation, 0.41 eV is the correction for the cell's size, mostly for the ions' polarisation beyond it. The motion and its forces are only those within the cell. By the forces that set off that motion, the phonons' mean energy is 63 meV, and so the Huang–Rhys factor is 32. That makes the band 0.84 eV wide at half its height in the cold, and 0.92 eV at 300 K. The two states' parabolas cross 0.00 eV up, which is the classical barrier to capture without light. Any error in HSE06's gap passes into these energies. This capture is at the level (−1/−2), 1.79 eV above the valence-band top and 2.02 eV below the conduction-band bottom. That isn't among the levels above, since the state at a charge of −1 misses being stable by 0.32 eV where it comes nearest. In that state, with one unpaired electron and 92% of the atoms' spin on two O, it has 2 Nb at 2.02 Å and 1 O at 2.02 Å, and one O atom has moved 1.0 Å away from it.", "The remaining notes are on the crystal's structure and ground state.", "The crystal lies 8 meV per atom above another structure of this formula, a measured one (COD 1528678) in space group C2/c."]}, "run_times": {"this_property": ["Our DFT code, r²SCAN single point (7 atoms, 100 k-points): 2 s on 4 vCPUs (AMD EPYC 9R45).", "Our DFT code, HSE06 single point with band energies (7 atoms, 100 k-points, bands at 3 k-points): 19 s on 16 vCPUs (AMD EPYC).", "Our DFT code, r²SCAN single point with band energies (7 atoms, 192 k-points, bands at 4 k-points): 5 s on 4 vCPUs (Intel Xeon Platinum 8488C).", "Our DFT code, r²SCAN DFPT Γ-point phonons, permittivity and Born charges with their ground state (7 atoms, 100 k-points, further k-points of its own for the field's response): 43 s on 4 vCPUs (Intel Xeon 6975P-C).", "pydefect, finite-size charge corrections, 47 runs: 2 to 4 s each on 4 vCPUs, summing to 2.1 min.", "Its runs, timed or not, include those on the perfect crystal, and the semilocal search for the defect's structures."]}}